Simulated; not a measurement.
{"formula": "TiTaNbMo", "space_group": "Imm2", "property": "orbital make-up of the electronic states", "method": {"name": "r²SCAN, with Löwdin's projections of the states", "program": "our DFT code", "known_error": "In our tests on 61 crystals, our DFT code and VASP agreed within 0.05 eV on a centre and 1 point on a share nine times in ten, but another choice of orbitals often changes a share by 10 to 60% of itself, and typically moves a centre by 0.1 eV, or by 0.3 for an early metal's d and 0.7 for a metal's p."}, "notes": ["Our DFT code projects the states on free atoms' orbitals, made orthogonal by Löwdin's method, and our own script averages over energy, so counts and shares are approximate.", "A shell's centre is the mean energy of the middle 80% of its filled states, over all its element's atoms, and its marks are the means around their 10% and 90% points. Its count includes its share of the bonds, so a formally empty shell has one too.", "Energies are from the Fermi level, and states are counted down to −17 eV. A shell may have gaps between its marks, so its centre is a mean and needn't be a level. Weight in a distant band can pull a mark far out, and the centre too.", "Densities of states are of both spins, and are converged to about 5%, except beside narrow peaks and in dips. Those at the Fermi level are averaged over about 0.1 eV, so beside a steep edge they take in its tail.", "The rest of the states lies in shells that aren't named, such as most elements' outer s, or in no orbital, as between the atoms. Most metals' empty p shells aren't projected on, so their neighbours' counts and shares take in part of that weight.", "These states are calculated without spin–orbit coupling, which would split Ta 5d."], "values": {"filled_shells": {"Ti 3d": {"electrons_per_atom": 2.8, "centre_eV": -1.37, "lower_mark_eV": -3.2, "upper_mark_eV": -0.2}, "Ta 5d": {"electrons_per_atom": 3.9, "centre_eV": -1.85, "lower_mark_eV": -3.5, "upper_mark_eV": -0.4}, "Nb 4d": {"electrons_per_atom": 4.3, "centre_eV": -1.83, "lower_mark_eV": -3.6, "upper_mark_eV": -0.4}, "Mo 4d": {"electrons_per_atom": 5.4, "centre_eV": -1.91, "lower_mark_eV": -3.6, "upper_mark_eV": -0.6}}, "states_at_the_fermi_level_per_eV_per_atom": 1.03, "mean_states_per_eV_per_atom_in_ranges_from_the_fermi_level": {"−1.5 to 0 eV": 1.38, "−0.3 to 0 eV": 1.19, "0 to 0.3 eV": 0.96, "0 to 1.5 eV": 0.66}, "shares_at_the_fermi_level_percent": {"Ti 3d": 28, "Nb 4d": 25, "Ta 5d": 19, "Mo 4d": 14, "the rest": 15}, "states_at_the_fermi_level_per_eV_per_atom_of_its_element": {"Ti 3d": 1.14, "Ta 5d": 0.79, "Nb 4d": 1.04, "Mo 4d": 0.56}}, "structure": {"cell": {"a": 3.217, "b": 4.629, "c": 9.154}, "sites": [["Ti", "2a", 0, 0, 0], ["Ta", "2b", 0, 0.5, 0.2314], ["Nb", "2a", 0, 0, 0.4704], ["Mo", "2b", 0, 0.5, 0.7381]], "relaxed_in": "r²SCAN", "starting_structure": "a calculated one from the Alexandria database"}, "ground_state": {"method": "r²SCAN", "program": "our DFT code", "energy_above_hull_meV_per_atom": 21, "magnetic_order": "none"}, "notes_on_the_results": {"notes": ["Within 1.5 eV of the Fermi level the density of states, per eV and atom and averaged over about 0.1 eV, is highest (1.78) at the lower end of that range. Within 1.5 eV of the Fermi level it is lowest (0.43) at +1.20 eV."]}, "run_times": {"this_property": ["Our DFT code, r²SCAN single point with density of states (4 atoms, 12×12×12 k-mesh, 22×22×22 k-mesh for the density of states): 35 s on 16 vCPUs (AMD EPYC)."]}}